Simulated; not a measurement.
{"reaction": "La(NEt2)3 → LaH(NEt2)2 + EtN=CHMe", "what": "β-Hydride elimination from NEt2 in tris(diethylamido)lanthanum, in the gas", "ligands": {"NEt2": "diethylamido"}, "about": "Each species is calculated as one uncharged molecule in vacuum, in its lowest form found, whatever its form in a real solid, liquid or vapour. Molecules are chosen to fill series, and some have never been made.", "series": ["β-Hydride elimination from NEt2 in M(NEt2)3, in the gas", "β-Hydride elimination from X in LaX3, in the gas"], "method": {"program": "The DFT code, in Gaussian basis sets, with all electrons and scalar relativity (X2C).", "structures": "Shapes, conformers and spins were searched with the learned potential OrbMol-v2. The lowest few of each spin were then relaxed in PBE0-D3(BJ), which also gave the harmonic vibrations. That used x2c-TZVPPall on C and H, and the energies' basis on other atoms.", "energies": "Single points on those structures, each with a search for lower electronic states, in x2c-TZVPPall (quadruple zeta from K on) with added diffuse functions, and with no counterpoise correction. Open shells are unrestricted, and so is a singlet where that lowers it. Each species has the spin that is lowest in ωB97M-V, which is the main method. ωB97M(2) is a double hybrid.", "CCSD(T)": "On restricted Hartree–Fock orbitals, in x2c-TZVPPall, plus MP2's change on going to x2c-QZVPPall with added diffuse functions. Hf to Hg instead have cc-pwCVTZ-PP and cc-pwCVQZ-PP, with core potentials. The valence is correlated, with any shells just under it, and the rest is frozen. It isn't extrapolated to a complete basis.", "thermal_terms": "An ideal gas at 1 bar, of rigid rotors with PBE0-D3(BJ)'s unscaled harmonic vibrations. The entropy of modes under about 100 cm⁻¹ is damped by Grimme's formula. Only one conformer counts, so entropies and free energies of floppy molecules are rough. All the methods share these terms, and the spin–orbit shift.", "charges_and_bond_orders": "Intrinsic charges and spin populations come from the DFT code's own form of intrinsic atomic orbitals, and bond orders are Wiberg–Mayer indices in similar orbitals.", "spin_orbit_coupling": "Its shift is that of self-consistent two-component PBE0, in a triple-zeta basis with spin–orbit core potentials on heavy atoms. A light degenerate radical has its first-order lowering instead, and a free F, Cl or Br atom has its hydride's shift plus that lowering (an atom's from the DFT code's built-in PBE atom)."}, "check_against_measurements": "This kind of step is unchecked, as the check had no such case. On 16 measured enthalpies of reductive elimination (of H2, CH4, SiH4 or a halogen, mostly from groups 13 and 14), ωB97M-V is off by a mean of 11 kJ/mol (3.7%), and passes the marks that were set beforehand.", "check_of_the_search": "Of 139 random reactions that were searched again, with 2.5 times the effort and other random starts, 0 of 263 species and 2 of 32 saddles came out over 4 kJ/mol lower. The largest fall in a barrier was 41 kJ/mol (13%). The reaction enthalpies moved by a mean of 0.1 kJ/mol (0.04%). That leaves out 1 whose repeat hadn't ended.", "products_less_reactants": {"enthalpy_at_298_K_kJ_per_mol": {"ωB97M-V": 174.9, "PBE0-D3(BJ)": 182.0, "r²SCAN-D4": 176.8, "ωB97M(2)": 177.9, "CCSD(T)": 177.0}, "agreement": "The 5 values agree on its sign. They span 7 kJ/mol, or 4% of ωB97M-V's.", "its_parts_kJ_per_mol": {"ωB97M-V electronic energy": 194.4, "spin–orbit shift": -0.1, "PBE0-D3(BJ) zero-point energy": -19.9, "heating to 298 K": 0.5}, "PBE0-D3(BJ)_entropy_at_298_K_J_per_mol_K": 200, "ωB97M-V_Gibbs_energy_at_1_bar_kJ_per_mol": {"298 K": 115, "500 K": 71, "700 K": 27}, "D3(BJ)_dispersion's_part_of_PBE0's_value_kJ_per_mol": 27.2}, "barrier": {"path": "One step, in the reactant's spin, in which a hydrogen moves from the ligand's β carbon to the centre, through a four-membered ring. No other mechanism was searched, and one may be faster.", "search": "It's the lowest found in 48 tries with the learned potential OrbMol-v2, refined in PBE0-D3(BJ). It was followed downhill to both sides in PBE0-D3(BJ) too.", "check_against_measurements": "This reaction counts as unchecked, as the check had too few cases like it. A check on 9 measured activation energies (of β-hydride elimination from alkyls of B, Al and Ga, and of the decay of SiH4, Si2H6 and GeH4) missed its marks, as only 5 gave a saddle in PBE0. With ωB97M-V added for such saddles, 9 of the same cases give one, and ωB97M-V is off by a mean of 10 kJ/mol (6.3%), and most on Si2H6, whose saddle lies under its products. Its changes between like molecules are 83% off, and too few are clear for a verdict.", "notes": ["In enthalpy the saddle lies below the separate products, so parting those takes more than this barrier."], "from_the_separate_reactants_to_the_saddle_without_tunnelling": {"enthalpy_at_298_K_kJ_per_mol": {"ωB97M-V": 87.8, "PBE0-D3(BJ)": 99.4, "r²SCAN-D4": 93.6, "ωB97M(2)": 91.2, "CCSD(T)": 90.4}, "agreement": "The 5 values agree on its sign. They span 12 kJ/mol, or 13% of ωB97M-V's.", "its_parts_kJ_per_mol": {"ωB97M-V electronic energy": 104.5, "spin–orbit shift": 0.1, "PBE0-D3(BJ) zero-point energy": -16.8, "heating to 298 K": 0.0}, "PBE0-D3(BJ)_entropy_at_298_K_J_per_mol_K": 3, "ωB97M-V_Gibbs_energy_at_1_bar_kJ_per_mol": {"298 K": 87, "500 K": 86, "700 K": 86}, "D3(BJ)_dispersion's_part_of_PBE0's_value_kJ_per_mol": 4.1}, "saddle_in_PBE0-D3(BJ)": {"imaginary_wavenumber_cm⁻¹": 149, "breaking": [{"bond": "C–H", "length_Å": 2.507, "order": 0.07}, {"bond": "La–N", "length_Å": 2.59, "order": 0.35}], "forming": [{"bond": "La–H", "length_Å": 2.207, "order": 0.71}], "moving_hydrogen's_intrinsic_charge_e": -0.38, "centre's_intrinsic_charge_e": 0.96, "atoms_Å": "La 0.000 0.000 0.000; C 1.044 -1.410 4.100; C 0.562 -0.200 3.325; N -0.557 -0.557 2.467; C -1.654 0.082 2.605; C -2.898 -0.289 1.880; H 0.261 -1.785 4.761; H 1.326 -2.215 3.420; H 1.913 -1.152 4.706; H 0.289 0.617 4.004; H 1.383 0.163 2.693; H -1.206 1.695 0.738; H -1.745 0.863 3.367; H -3.457 0.601 1.600; H -2.701 -0.887 0.989; H -3.521 -0.892 2.550; C 2.037 2.611 0.533; C 2.978 1.517 0.066; N 2.290 0.283 -0.197; C 3.196 -0.711 -0.706; C 2.525 -2.058 -0.897; H 1.516 2.340 1.457; H 1.273 2.840 -0.217; H 2.577 3.538 0.731; H 3.510 1.873 -0.835; H 3.768 1.377 0.827; H 4.055 -0.841 -0.023; H 3.639 -0.394 -1.668; H 1.677 -1.991 -1.587; H 2.163 -2.452 0.060; H 3.220 -2.793 -1.305; C -1.143 -3.352 -0.515; C -1.456 -2.566 -1.775; N -1.069 -1.192 -1.660; C -1.364 -0.444 -2.850; C -0.879 0.996 -2.750; H -0.069 -3.357 -0.309; H -1.459 -4.393 -0.607; H -1.656 -2.932 0.356; H -2.537 -2.658 -1.990; H -0.952 -3.056 -2.629; H -2.448 -0.434 -3.064; H -0.895 -0.903 -3.740; H -1.125 1.560 -3.650; H 0.214 1.046 -2.646; H -1.350 1.534 -1.914"}}, "rates": {"method": "Transition-state theory for this one path, with no tunnelling or recrossing. It's capped where the step or its reverse would outrun the collisions of hard spheres 5 Å across. It's the forward rate alone, in the high-pressure limit, so a small molecule at a reactor's pressure can be far slower, and a surface far faster. The rates aren't checked against measurements, and an error of 10 kJ/mol changes one 8-fold at 300 °C. The methods share their entropies, whose error can be tenfold too, and isn't in the spread.", "200 °C": {"log10_of_the_rate_per_s": {"ωB97M-V": 1.2, "PBE0-D3(BJ)": 0.4, "r²SCAN-D4": 1.0, "ωB97M(2)": 0.8, "CCSD(T)": 0.9}, "spread_across_methods_in_powers_of_ten": 0.8, "in_ωB97M-V": {"set_by": "the products' parting", "ΔH_kJ_per_mol": 174, "log10_of_the_prefactor_of_exp(−ΔH/RT)_per_s": 20.4}}, "300 °C": {"log10_of_the_rate_per_s": {"ωB97M-V": 4.6, "PBE0-D3(BJ)": 4.0, "r²SCAN-D4": 4.4, "ωB97M(2)": 4.3, "CCSD(T)": 4.4}, "spread_across_methods_in_powers_of_ten": 0.6, "in_ωB97M-V": {"set_by": "the products' parting", "ΔH_kJ_per_mol": 174, "log10_of_the_prefactor_of_exp(−ΔH/RT)_per_s": 20.4}}, "400 °C": {"log10_of_the_rate_per_s": {"ωB97M-V": 6.5, "PBE0-D3(BJ)": 5.6, "r²SCAN-D4": 6.0, "ωB97M(2)": 6.2, "CCSD(T)": 6.3}, "spread_across_methods_in_powers_of_ten": 0.9, "in_ωB97M-V": {"set_by": "the saddle", "ΔH_kJ_per_mol": 88, "log10_of_the_prefactor_of_exp(−ΔH/RT)_per_s": 13.3}}}, "species": [{"species": "La(NEt2)3", "name": "tris(diethylamido)lanthanum", "formula": "C12H30LaN3", "spin": "singlet", "starts_relaxed": {"by the learned potential": 52, "by DFT, until clearly higher": 2}, "in_PBE0-D3(BJ)": {"bonds_to_the_centre": [{"ligand": "NEt2", "count": 2, "distances_Å": {"La–N": 2.306}, "bond_order": 0.9, "relaxed_force_constant_N_per_m": 162, "ligand's_intrinsic_charge_e": -0.35}, {"ligand": "NEt2", "count": 1, "distances_Å": {"La–N": 2.286}, "bond_order": 0.94, "relaxed_force_constant_N_per_m": 171, "ligand's_intrinsic_charge_e": -0.35}], "angles_degrees": {"N–La–N": [108, 113, 116]}, "centre's_charge_e": {"intrinsic": 1.05, "Bader": 2.0}, "dipole_moment_D": 3.09, "highest_filled_level_eV": -5.12, "orbital_gap_eV": 4.16, "zero_point_energy_kJ_per_mol": 1078.9, "entropy_at_298_K_J_per_mol_K": 685, "strongest_harmonic_infrared_bands_[cm⁻¹,km/mol]": [[881, 133], [1197, 193], [1209, 204], [2919, 913], [2927, 223]], "atoms_Å": "La 0.000 0.000 0.000; C 0.509 -0.182 3.110; C -0.803 0.588 3.072; N -1.318 0.744 1.739; C -2.564 1.459 1.751; C -3.059 1.784 0.355; H 0.387 -1.204 2.726; H 1.303 0.323 2.545; H 0.874 -0.284 4.132; H -1.527 0.065 3.723; H -0.639 1.570 3.555; H -2.459 2.405 2.312; H -3.347 0.891 2.287; H -4.011 2.317 0.391; H -2.345 2.419 -0.177; H -3.209 0.881 -0.243; C 1.044 3.322 0.815; C 2.169 2.661 0.043; N 1.848 1.320 -0.364; C 2.893 0.773 -1.189; C 2.666 -0.690 -1.543; H 0.779 2.753 1.710; H 0.142 3.405 0.200; H 1.325 4.329 1.128; H 2.405 3.285 -0.837; H 3.085 2.677 0.661; H 3.872 0.851 -0.684; H 3.004 1.343 -2.129; H 1.742 -0.847 -2.113; H 2.645 -1.319 -0.643; H 3.479 -1.071 -2.163; C -2.450 -1.995 -0.929; C -2.242 -1.106 -2.145; N -1.074 -0.281 -1.999; C -0.698 0.403 -3.211; C -1.653 1.509 -3.649; H -1.596 -2.667 -0.787; H -3.336 -2.621 -1.040; H -2.595 -1.410 -0.012; H -3.163 -0.517 -2.299; H -2.154 -1.749 -3.039; H -0.588 -0.315 -4.044; H 0.295 0.851 -3.066; H -1.291 2.002 -4.555; H -1.750 2.262 -2.864; H -2.650 1.117 -3.862"}}, {"species": "LaH(NEt2)2", "name": "bis(diethylamido)hydridolanthanum", "formula": "C8H21LaN2", "spin": "singlet", "starts_relaxed": {"by the learned potential": 48, "by DFT, until clearly higher": 2}, "in_PBE0-D3(BJ)": {"bonds_to_the_centre": [{"ligand": "H", "count": 1, "distances_Å": {"La–H": 2.159}, "bond_order": 0.83, "relaxed_force_constant_N_per_m": 88, "ligand's_intrinsic_charge_e": -0.38}, {"ligand": "NEt2", "count": 1, "distances_Å": {"La–N": 2.241}, "bond_order": 1.03, "relaxed_force_constant_N_per_m": 197, "ligand's_intrinsic_charge_e": -0.3}, {"ligand": "NEt2", "count": 1, "distances_Å": {"La–N": 2.275}, "bond_order": 0.94, "relaxed_force_constant_N_per_m": 177, "ligand's_intrinsic_charge_e": -0.32}], "angles_degrees": {"H–La–N": [110, 116], "N–La–N": [111]}, "centre's_charge_e": {"intrinsic": 0.99, "Bader": 1.95}, "dipole_moment_D": 3.58, "highest_filled_level_eV": -5.38, "orbital_gap_eV": 4.29, "zero_point_energy_kJ_per_mol": 731.0, "entropy_at_298_K_J_per_mol_K": 555, "strongest_harmonic_infrared_bands_[cm⁻¹,km/mol]": [[321, 168], [1202, 216], [1238, 214], [1246, 498], [2932, 380]], "atoms_Å": "La 0.000 0.000 0.000; H -0.793 0.400 1.968; C 1.327 3.728 0.772; C 0.373 2.989 -0.158; N 0.932 1.852 -0.850; C 1.977 2.178 -1.782; C 2.370 0.973 -2.614; H 2.158 4.169 0.220; H 1.739 3.045 1.519; H 0.809 4.534 1.297; H -0.477 2.642 0.464; H -0.062 3.708 -0.872; H 1.650 2.991 -2.453; H 2.875 2.559 -1.272; H 2.677 0.141 -1.974; H 3.199 1.209 -3.284; H 1.531 0.636 -3.230; C 0.359 -2.518 -2.199; C 1.482 -2.733 -1.198; N 1.428 -1.766 -0.142; C 2.464 -1.930 0.839; C 2.446 -0.779 1.832; H -0.622 -2.614 -1.718; H 0.432 -1.533 -2.674; H 0.388 -3.255 -3.002; H 1.410 -3.762 -0.805; H 2.446 -2.691 -1.737; H 3.459 -1.966 0.361; H 2.362 -2.884 1.384; H 2.645 0.175 1.328; H 1.487 -0.705 2.362; H 3.214 -0.895 2.598"}}, {"species": "EtN=CHMe", "name": "N-ethylethanimine", "formula": "C4H9N", "smiles": "CC=NCC", "spin": "singlet"}], "run_times": ["search over shapes, conformers and spins, with the learned potential OrbMol-v2, 3 runs (14 to 46 atoms): 39 to 733 s each on 4 vCPUs (AMD EPYC).", "PBE0-D3(BJ) relaxations and vibrations, in the DFT code, 2 runs (32 to 46 atoms): 466 to 1,358 s each on 16 vCPUs (AMD EPYC).", "single points in four functionals, with PBE0's charges and bond orders, in the DFT code, 3 runs (32 to 46 atoms): 278 to 601 s each on 16 vCPUs (AMD EPYC).", "PBE0-D3(BJ) relaxations and vibrations, in the DFT code (14 atoms): 23 s on 4 vCPUs (AMD EPYC).", "single points in four functionals, with PBE0's charges and bond orders, in the DFT code (14 atoms): 47 s on 4 vCPUs (AMD EPYC).", "PBE0 single points without and with spin–orbit coupling, in the DFT code, 3 runs (32 to 46 atoms): 28 to 73 s each on 16 vCPUs (AMD EPYC).", "CCSD(T) in a triple-zeta basis, and MP2 in a quadruple-zeta one, in the DFT code, 3 runs (32 to 46 atoms): 80 to 600 s each on one H200.", "PBE0 single points without and with spin–orbit coupling, in the DFT code (14 atoms): 5 s on 4 vCPUs (AMD EPYC).", "CCSD(T) in a triple-zeta basis, and MP2 in a quadruple-zeta one, in the DFT code (14 atoms): 19 s on 16 vCPUs (AMD EPYC).", "search for the saddle point, with the learned potential OrbMol-v2 (46 atoms): 2,173 s on 4 vCPUs (AMD EPYC).", "PBE0-D3(BJ) saddle search and vibrations, in the DFT code (46 atoms): 2,783 s on 16 vCPUs (AMD EPYC)."]}